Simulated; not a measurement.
{"material": "amorphous SiO₂/largely crystalline HfO₂ with an oxide layer of 50% Ta and 50% Zr, at 10.9×10¹⁴ cations/cm²", "family": "thinner and thicker dipole layers between amorphous silica and largely crystalline hafnia", "design": {"dopant": "Ta", "codopant": "Zr", "share": 50, "cations": 12}, "added_cations_1e14_per_cm2": {"Ta": 5.44, "Zr": 5.44}, "method": "Learned potentials made this structure. NEP89 quenched the two films, and PET-MAD relaxed them, and then, with every mass set to 25 u, melted the middle of the stack at 5000 K, held it at 3200 K for 4.5 ps, cooled it to 1400 K in 9 ps and then to 100 K, and relaxed it. r²SCAN at 500 eV (PAW, Γ point, dipole correction) then relaxed it for up to 12 steps, towards 0.12 eV/Å. Atoms tagged 0 stayed where the potentials put them, and those tagged 2 moved as one body. The undoped stacks' and crystalline oxides' values were calculated beforehand in the DFT code, with the same PAW files. A threshold shift is the vacuum step of a blank, which is the same stack with a layer of HfO₂, less this stack's. The blank's layer has as many cations as this one. What HSE06 adds to the blank is taken from a blank with eight. No cell was tested for whether bonds still join the silica to the hafnia.", "check_against_measurements": "At this dose the method failed its check. With La, Al and Y, mean shifts from the blank were 0.37 V off, where predicting no shift gives 0.29, though the three came out in the measured order. From the stack with no layer, which wasn't the check's zero, they were 0.20 V off. The measured values were interpolated or scaled from other doses, and the other elements and quantities are unchecked at this one. Measured with Ta alone, in other stacks: about +0.1 V from a cap of unknown dose (Sato et al., VLSI Symposium 2008). No measured shift was compared for Zr.", "limits": "There is no silicon channel, gate metal or fixed charge, and the layer was put at the interface by hand. The potentials have no explicit long-range electrostatics. PET-MAD's energies favour large dipoles more than r²SCAN's do, so it probably exaggerates differences between layers. The slab's free faces can set its gap. The melt's height is fixed by an assumed volume for each oxide, which the added thickness mostly repeats.", "note": "This is one small glass. Its step scatters from glass to glass by 0.6 to 1.2 V, depending on the layer, so only the mean of many is a prediction. A state's shares are as the DFT code divides it among the atoms, and another division would give other shares.", "zero_of_the_shifts": "The blank only adds HfO₂ to HfO₂, which should shift nothing, yet its vacuum step lies 0.41 ± 0.05 V from that of the stack with no layer, for an unknown cause. So the zero of these shifts is unsure by about that much, and those from the blank were mostly more negative than the measured ones. This layer's mean shift is negative from the blank and positive from the stack with no layer, so the calculation doesn't show which way it moves a threshold.", "threshold_shift_of_all_cells_V": {"mean": -0.177, "standard_error": 0.065, "cells": 128, "mean_from_the_stack_with_no_layer": 0.232}, "r2SCAN": {"vacuum_step_hafnia_less_silica_eV": -0.646, "slab_gap_eV": 3.881, "highest_filled_state_shares": {"Si": 0.0, "O": 0.95, "Hf": 0.04, "Ta": 0.0, "Zr": 0.0}, "lowest_empty_state_shares": {"Si": 0.0, "O": 0.3, "Hf": 0.01, "Ta": 0.35, "Zr": 0.34}, "threshold_shift_V": -0.967, "largest_force_left_eV_per_angstrom": 0.119, "dopants": {"Ta": {"effective_coordination_number": 4.7, "oxygen_bond_angstrom": 1.911, "share_of_its_oxygens_on_Si": 0.04, "share_of_its_oxygens_on_Hf": 0.5}, "Zr": {"effective_coordination_number": 4.82, "oxygen_bond_angstrom": 2.053, "share_of_its_oxygens_on_Si": 0.11, "share_of_its_oxygens_on_Hf": 0.43}}, "Si_O_Si_bridges": 46, "oxygens_on_one_Si": 4, "O_O_bonds": 0}, "structure_from_the_learned_potentials": {"cell_angstrom": [10.5, 10.5, 31.0], "elements": "Si O Si O O Si Si O Si O O O O Si O Si O O O O Si O Si O O Si Si Si O O O O Si O O Si O O O Si O O O Si O Si O O O O O O O Si Si O O O O O O O Si Si Si O Si O O Si O O Hf Hf Hf Hf Hf O O O Hf Hf O Hf Hf O O O O O O Hf O O O O O O Hf Hf O Hf O O O O O O Hf O O O Hf O Hf O Hf Hf O O O O O Hf O Hf O O O O O Hf Hf O Hf Hf O O O O O O O O O Ta O O O O O Zr Ta O O Ta O O O O O O O O Zr O O O O Zr Zr O Ta Ta Zr O Zr O O O Ta O O", "tags": "111100101001000000000101111000010101001010100010101100110001111111110011222122222111221121121212111112121112121222121121221212121221122121112122111111111111111111111111111111111111111", "positions_angstrom": [[7.258, 4.788, 9.128], [5.044, 2.161, 11.715], [0.854, 1.6, 11.202], [0.137, 7.364, 12.57], [0.617, 8.298, 5.757], [5.634, 7.336, 8.438], [5.461, 3.77, 11.57], [6.863, 6.361, 8.887], [9.966, 7.756, 11.115], [8.092, 10.269, 7.833], [0.619, 5.64, 5.893], [5.04, 8.06, 9.754], [3.835, 1.949, 5.267], [0.667, 4.243, 6.723], [4.625, 6.351, 7.612], [8.202, 0.136, 6.239], [4.425, 3.103, 7.508], [7.179, 9.641, 5.427], [0.771, 4.534, 8.321], [8.822, 2.155, 8.468], [4.677, 1.736, 8.347], [6.172, 4.061, 10.133], [8.435, 2.931, 7.101], [2.594, 9.068, 9.589], [6.315, 3.733, 12.967], [3.041, 5.9, 11.467], [3.803, 1.217, 11.187], [1.352, 7.004, 6.353], [7.817, 1.752, 6.116], [5.42, 7.312, 5.265], [9.778, 3.491, 6.401], [0.123, 9.024, 10.378], [3.579, 0.453, 5.91], [8.406, 2.715, 11.716], [2.006, 3.444, 6.29], [3.806, 8.692, 10.589], [9.753, 10.49, 5.758], [1.272, 7.04, 7.986], [3.416, 7.492, 11.629], [5.799, 8.831, 5.832], [4.19, 10.128, 11.309], [2.869, 7.014, 5.804], [2.349, 1.514, 11.906], [7.788, 0.97, 8.882], [6.238, 1.427, 8.671], [0.658, 9.84, 6.255], [8.662, 4.589, 9.924], [2.009, 0.063, 5.7], [10.385, 6.507, 10.111], [0.725, 9.852, 7.864], [8.071, 0.501, 10.393], [8.457, 8.18, 11.504], [3.978, 0.544, 7.488], [3.627, 3.347, 6.112], [0.437, 5.827, 13.027], [1.105, 0.818, 9.825], [5.976, 8.555, 7.425], [4.214, 4.76, 5.514], [7.401, 4.099, 7.624], [1.944, 5.48, 12.561], [10.283, 7.319, 17.11], [3.759, 1.76, 9.672], [9.423, 3.853, 11.156], [1.056, 5.928, 9.135], [8.549, 1.096, 11.832], [4.279, 4.868, 11.665], [1.145, 9.768, 9.393], [9.781, 4.911, 12.315], [4.566, 9.791, 5.349], [4.319, 6.324, 6.009], [10.166, 0.86, 12.07], [2.413, 5.707, 9.984], [6.871, 4.413, 24.203], [9.458, 2.66, 25.301], [4.208, 9.662, 25.294], [2.661, 4.485, 20.572], [9.461, 9.66, 25.299], [8.312, 0.914, 25.727], [5.462, 6.161, 23.718], [2.74, 6.162, 23.914], [1.624, 4.413, 24.205], [5.352, 2.672, 21.59], [1.338, 0.861, 22.083], [10.445, 9.649, 21.569], [9.458, 6.159, 25.301], [5.502, 4.416, 25.678], [9.048, 6.148, 19.985], [6.784, 2.692, 20.038], [0.252, 7.915, 25.667], [3.946, 2.86, 19.978], [2.184, 4.208, 18.468], [1.625, 7.913, 24.198], [0.037, 4.454, 17.131], [8.31, 4.413, 25.729], [0.32, 5.51, 14.6], [0.251, 4.408, 25.675], [4.156, 1.554, 13.989], [9.302, 7.892, 21.819], [5.211, 6.179, 21.625], [2.584, 0.816, 20.399], [1.2, 6.101, 19.994], [6.874, 7.908, 24.199], [4.133, 4.379, 21.97], [2.738, 2.665, 23.918], [6.617, 0.938, 22.016], [9.542, 3.07, 19.687], [6.593, 6.09, 20.129], [0.213, 2.655, 23.719], [0.57, 2.857, 18.318], [7.992, 6.159, 23.907], [6.62, 7.904, 22.018], [5.459, 2.671, 23.718], [6.875, 0.913, 24.2], [2.737, 9.664, 23.906], [2.672, 7.991, 20.298], [5.501, 0.914, 25.666], [6.944, 2.661, 17.64], [5.21, 9.694, 21.59], [8.312, 7.906, 25.727], [1.308, 4.491, 22.093], [7.987, 2.665, 23.913], [3.061, 7.917, 25.724], [9.326, 1.002, 21.58], [4.208, 2.664, 25.304], [7.654, 8.001, 18.175], [1.622, 0.913, 24.2], [4.116, 7.948, 21.825], [3.061, 0.911, 25.725], [3.759, 6.136, 20.171], [0.21, 9.664, 23.714], [5.502, 7.913, 25.67], [7.841, 7.92, 20.289], [10.404, 2.711, 21.632], [3.061, 4.416, 25.735], [4.21, 6.163, 25.303], [10.409, 6.195, 21.599], [5.46, 9.659, 23.711], [3.819, 9.693, 20.036], [8.127, 1.239, 18.158], [6.664, 4.384, 21.971], [0.217, 6.158, 23.72], [1.344, 7.868, 21.992], [0.252, 0.908, 25.673], [7.984, 9.66, 23.917], [3.035, 10.033, 15.286], [4.76, 9.333, 15.272], [0.332, 3.092, 10.828], [5.208, 1.703, 17.894], [1.406, 2.647, 20.313], [5.186, 5.371, 15.016], [0.529, 2.072, 16.396], [6.073, 1.732, 14.053], [3.743, 2.812, 17.958], [4.951, 7.848, 16.449], [1.159, 2.826, 14.036], [4.436, 5.965, 16.542], [9.244, 4.418, 21.774], [5.443, 8.729, 13.646], [2.326, 1.513, 18.347], [8.234, 8.581, 15.08], [6.538, 2.919, 15.606], [5.962, 0.192, 15.505], [4.833, 4.523, 17.725], [7.342, 6.444, 13.394], [7.154, 4.844, 14.54], [9.096, 9.562, 20.001], [4.098, 0.996, 21.766], [7.758, 5.918, 16.149], [6.565, 9.65, 20.096], [1.307, 6.23, 17.847], [7.447, 8.353, 13.253], [7.693, 4.34, 18.341], [0.035, 3.696, 15.306], [8.506, 7.526, 16.65], [7.864, 0.726, 20.123], [2.54, 7.632, 18.303], [2.421, 1.562, 14.957], [1.328, 9.695, 20.122], [7.553, 0.522, 12.989], [8.819, 3.546, 14.726], [7.884, 4.56, 20.217], [3.207, 2.868, 16.139], [2.654, 5.856, 16.269]]}, "structure_after_r2SCAN": {"cell_angstrom": [10.5, 10.5, 31.0], "elements": "Si O Si O O Si Si O Si O O O O Si O Si O O O O Si O Si O O Si Si Si O O O O Si O O Si O O O Si O O O Si O Si O O O O O O O Si Si O O O O O O O Si Si Si O Si O O Si O O Hf Hf Hf Hf Hf O O O Hf Hf O Hf Hf O O O O O O Hf O O O O O O Hf Hf O Hf O O O O O O Hf O O O Hf O Hf O Hf Hf O O O O O Hf O Hf O O O O O Hf Hf O Hf Hf O O O O O O O O O Ta O O O O O Zr Ta O O Ta O O O O O O O O Zr O O O O Zr Zr O Ta Ta Zr O Zr O O O Ta O O", "tags": "111100101001000000000101111000010101001010100010101100110001111111110011222122222111221121121212111112121112121222121121221212121221122121112122111111111111111111111111111111111111111", "positions_angstrom": [[7.278, 4.798, 9.124], [5.061, 2.234, 11.693], [0.884, 1.67, 11.186], [0.18, 7.457, 12.529], [0.617, 8.298, 5.757], [5.634, 7.336, 8.438], [5.49, 3.836, 11.574], [6.863, 6.361, 8.887], [9.994, 7.811, 11.077], [8.092, 10.269, 7.833], [0.619, 5.64, 5.893], [5.046, 8.084, 9.743], [3.835, 1.949, 5.267], [0.667, 4.243, 6.723], [4.625, 6.351, 7.612], [8.202, 0.136, 6.239], [4.425, 3.103, 7.508], [7.179, 9.641, 5.427], [0.771, 4.534, 8.321], [8.822, 2.155, 8.468], [4.677, 1.736, 8.347], [6.208, 4.075, 10.131], [8.435, 2.931, 7.101], [2.631, 9.146, 9.562], [6.347, 3.838, 12.959], [3.064, 5.95, 11.439], [3.835, 1.271, 11.187], [1.352, 7.004, 6.353], [7.817, 1.752, 6.116], [5.42, 7.312, 5.265], [9.778, 3.491, 6.401], [0.164, 9.076, 10.359], [3.579, 0.453, 5.91], [8.441, 2.793, 11.701], [2.006, 3.444, 6.29], [3.823, 8.748, 10.575], [9.753, 10.49, 5.758], [1.272, 7.04, 7.986], [3.406, 7.549, 11.601], [5.799, 8.831, 5.832], [4.219, 10.18, 11.296], [2.869, 7.014, 5.804], [2.375, 1.564, 11.893], [7.788, 0.97, 8.882], [6.238, 1.427, 8.671], [0.658, 9.84, 6.255], [8.7, 4.628, 9.888], [2.009, 0.063, 5.7], [10.415, 6.538, 10.103], [0.725, 9.852, 7.864], [8.076, 0.547, 10.403], [8.484, 8.236, 11.44], [3.978, 0.544, 7.488], [3.627, 3.347, 6.112], [0.466, 5.924, 12.987], [1.116, 0.886, 9.802], [5.976, 8.555, 7.425], [4.214, 4.76, 5.514], [7.401, 4.099, 7.624], [1.961, 5.53, 12.524], [10.394, 7.522, 16.992], [3.76, 1.781, 9.663], [9.458, 3.925, 11.143], [1.071, 5.93, 9.131], [8.576, 1.179, 11.823], [4.32, 4.949, 11.638], [1.174, 9.832, 9.384], [9.8, 5.01, 12.283], [4.566, 9.791, 5.349], [4.319, 6.324, 6.009], [10.192, 0.934, 12.045], [2.444, 5.723, 9.958], [6.988, 4.682, 24.133], [9.575, 2.928, 25.231], [4.325, 9.931, 25.224], [2.771, 4.733, 20.505], [9.577, 9.928, 25.229], [8.428, 1.182, 25.657], [5.579, 6.429, 23.648], [2.857, 6.43, 23.844], [1.741, 4.681, 24.135], [5.448, 2.932, 21.522], [1.456, 1.118, 22.014], [10.564, 9.912, 21.5], [9.574, 6.427, 25.231], [5.619, 4.684, 25.608], [9.163, 6.415, 19.926], [6.866, 2.962, 19.957], [0.369, 8.183, 25.597], [4.035, 3.098, 19.928], [2.277, 4.428, 18.401], [1.742, 8.182, 24.128], [0.12, 4.631, 17.083], [8.427, 4.681, 25.659], [0.354, 5.652, 14.562], [0.368, 4.677, 25.605], [4.228, 1.706, 13.999], [9.417, 8.161, 21.745], [5.322, 6.444, 21.557], [2.705, 1.072, 20.349], [1.296, 6.326, 19.914], [6.99, 8.176, 24.129], [4.242, 4.635, 21.905], [2.854, 2.933, 23.848], [6.737, 1.204, 21.932], [9.643, 3.334, 19.653], [6.7, 6.368, 20.061], [0.33, 2.923, 23.649], [0.649, 3.062, 18.28], [8.109, 6.427, 23.837], [6.732, 8.176, 21.944], [5.576, 2.939, 23.648], [6.992, 1.181, 24.13], [2.854, 9.932, 23.836], [2.794, 8.249, 20.222], [5.618, 1.183, 25.596], [7.009, 2.931, 17.659], [5.333, 9.951, 21.516], [8.428, 8.174, 25.657], [1.42, 4.752, 22.022], [8.104, 2.933, 23.843], [3.178, 8.185, 25.654], [9.45, 1.266, 21.515], [4.325, 2.933, 25.234], [7.789, 8.235, 18.092], [1.739, 1.181, 24.13], [4.226, 8.21, 21.747], [3.178, 1.18, 25.655], [3.872, 6.385, 20.109], [0.327, 9.932, 23.644], [5.619, 8.182, 25.6], [7.962, 8.189, 20.217], [10.516, 2.98, 21.581], [3.178, 4.684, 25.665], [4.326, 6.432, 25.233], [10.527, 6.46, 21.534], [5.577, 9.927, 23.641], [3.939, 9.949, 19.964], [8.24, 1.535, 18.112], [6.777, 4.645, 21.888], [0.334, 6.426, 23.65], [1.463, 8.119, 21.908], [0.368, 1.176, 25.603], [8.101, 9.928, 23.847], [3.073, 10.198, 15.272], [4.804, 9.503, 15.25], [0.374, 3.169, 10.826], [5.283, 1.918, 17.873], [1.509, 2.89, 20.255], [5.249, 5.579, 14.993], [0.596, 2.239, 16.378], [6.146, 1.862, 14.112], [3.822, 3.027, 17.897], [5.041, 8.044, 16.434], [1.191, 2.956, 14.0], [4.501, 6.171, 16.524], [9.35, 4.686, 21.722], [5.478, 8.885, 13.623], [2.413, 1.728, 18.3], [8.308, 8.748, 14.986], [6.578, 3.127, 15.606], [6.022, 0.343, 15.526], [4.935, 4.719, 17.681], [7.355, 6.579, 13.325], [7.188, 5.006, 14.514], [9.215, 9.836, 19.931], [4.216, 1.251, 21.71], [7.864, 6.103, 16.077], [6.684, 9.916, 20.017], [1.399, 6.435, 17.775], [7.473, 8.484, 13.195], [7.808, 4.616, 18.292], [0.076, 3.842, 15.274], [8.608, 7.719, 16.566], [7.983, 0.989, 20.075], [2.666, 7.814, 18.224], [2.462, 1.709, 14.948], [1.444, 9.947, 20.05], [7.599, 0.627, 12.993], [8.861, 3.685, 14.7], [7.993, 4.836, 20.168], [3.266, 3.052, 16.085], [2.731, 6.037, 16.191]]}, "run_times": ["melt and quench of 2 cells with the learned potential PET-MAD, 64 runs (183 atoms): 2,191 to 5,471 s each on 4 vCPUs (AMD EPYC, Intel Xeon).", "r²SCAN relaxation, 128 runs (183 atoms): 156 to 1,100 s each on 16 vCPUs (AMD EPYC, Intel Xeon).", "HSE06 single point, 4 runs (183 atoms): 549 to 808 s each on 16 vCPUs (AMD EPYC)."]}